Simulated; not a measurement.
{"material": "amorphous La₆₁Y₃₉ oxide", "nominal_atomic_percent": {"La": 24.4, "O": 60.0, "Y": 15.6}, "how_its_cells_were_made": "The learned potential PET-MAD-S 1.6 cooled 6 melts of about 100 atoms (starting temperature 3900 to 4400 K) at 86 to 280 K/ps, with its pressure corrected to DFT's, to 45% of their starting temperature, and then to 300 K in a few ps. VASP, in r²SCAN+rVV10 without spin, then relaxed each glass's atoms and volume at 0 K. Springs kept the hot anions from pairing. So fast a quench leaves more disorder than a real glass has, and the composition may really crystallise or unmix.", "cell": "Number 5 of 6. One cell's values scatter about the glass's.", "atoms_in_the_cell": {"La": 24, "O": 60, "Y": 16}, "structure": {"method": "A learned potential's quench, last relaxed in r²SCAN+rVV10 by our DFT code.", "cubic_cell_side_angstrom": 11.68, "positions_angstrom": {"La": [[2.92, 7.51, 1.89], [0.41, 0.08, 7.75], [4.46, 4.3, 1.45], [11.66, 7.94, 8.94], [2.39, 10.63, 3.85], [11.2, 8.94, 5.08], [6.95, 1.92, 0.46], [6.05, 0.53, 3.9], [2.64, 8.11, 6.54], [9.07, 9.55, 10.84], [4.34, 7.74, 10.34], [7.19, 6.61, 1.43], [9.2, 5.75, 5.98], [9.52, 3.64, 1.99], [9.25, 11.16, 2.37], [6.35, 11.2, 9.42], [5.88, 10.02, 1.14], [9.49, 5.31, 10.48], [0.45, 4.2, 7.7], [3.46, 2.4, 9.92], [6.24, 8.26, 5.0], [10.21, 2.17, 5.11], [9.1, 2.06, 8.6], [2.63, 2.62, 5.12]], "O": [[2.47, 7.16, 8.66], [2.95, 0.58, 8.42], [9.0, 2.78, 11.14], [8.72, 8.69, 1.39], [11.57, 3.67, 0.46], [5.29, 3.33, 11.14], [2.71, 4.29, 3.31], [5.37, 6.19, 8.96], [10.02, 3.68, 6.92], [10.83, 1.63, 2.16], [6.85, 10.13, 3.34], [11.57, 6.53, 6.48], [11.35, 1.88, 9.29], [9.91, 0.72, 6.9], [8.09, 5.15, 8.35], [6.8, 2.0, 8.96], [4.21, 9.71, 8.72], [3.27, 6.04, 0.13], [4.53, 6.91, 6.32], [4.62, 0.23, 11.18], [2.63, 3.07, 0.56], [0.9, 6.19, 1.87], [2.25, 4.21, 9.34], [6.7, 8.93, 10.11], [2.29, 4.88, 6.15], [4.69, 3.49, 8.22], [0.78, 2.07, 6.39], [5.29, 7.93, 0.85], [4.99, 3.73, 5.29], [0.08, 3.69, 4.03], [7.95, 1.38, 2.6], [7.22, 5.88, 10.96], [11.61, 5.62, 9.67], [7.75, 8.41, 6.74], [4.14, 10.92, 2.47], [4.23, 9.56, 5.24], [8.61, 11.14, 8.98], [2.12, 1.2, 3.14], [9.48, 5.82, 1.09], [0.85, 10.13, 9.57], [1.62, 0.43, 11.62], [4.92, 6.23, 2.84], [7.08, 4.2, 1.93], [7.52, 11.32, 0.14], [6.26, 11.44, 7.03], [5.14, 1.99, 2.19], [2.81, 9.21, 0.05], [7.36, 2.13, 5.4], [10.72, 9.56, 7.24], [10.48, 11.15, 0.27], [9.06, 4.12, 4.27], [9.35, 7.56, 9.44], [10.55, 7.02, 3.96], [7.12, 6.07, 4.79], [0.62, 9.41, 2.55], [1.71, 10.37, 6.09], [4.26, 1.0, 5.53], [2.33, 7.31, 4.32], [9.68, 10.55, 4.66], [11.26, 8.27, 11.42]], "Y": [[1.37, 5.04, 11.27], [0.68, 10.02, 0.36], [2.87, 10.78, 10.09], [5.8, 2.12, 6.85], [7.34, 7.33, 8.68], [11.19, 1.53, 11.45], [10.71, 7.46, 1.76], [3.41, 0.95, 1.29], [1.06, 2.97, 2.26], [3.64, 5.36, 7.92], [8.75, 10.53, 6.85], [6.38, 4.31, 9.52], [4.02, 5.58, 4.66], [4.07, 10.99, 6.89], [0.74, 5.75, 4.27], [6.9, 3.96, 4.13]]}}, "density": {"method": "The volume that VASP's r²SCAN+rVV10 gave after the learned potential's quench.", "known_error": "It was 4% from the measured density (root mean square) in 45 oxide glasses and dense films.", "g_per_cm3": 5.96}, "thermal_conductivity": {"method": "Calculated by the harmonic theory of Allen and Feldman, in r²SCAN+rVV10 without spin, by our plane-wave PAW DFT code. That relaxed the cell's atoms again at its volume, to 0.003 eV/Å, and found its force constants by perturbation theory, at 500 eV and Γ. They were interpolated to 4×4×4 wavevectors, with the long-ranged forces of the Born charges. A mode's diffusivity sums its couplings to the others by the heat flux, and we gave that sum's delta function a Gaussian's standard deviation of 0.85 meV, which is four spacings of the lower half of the modes. The modes have Bose–Einstein statistics, and the structure is frozen at every temperature. Anharmonicity, the long free paths of sound waves, any electrons' heat and a film's interfaces are left out.", "known_error": "It usually reads low, and it failed its check on films. For about 55 bulk oxide glasses at room temperature, it gave a median 0.8 of the measured value, and 0.65 to 1.1 for eight in ten. About a quarter of those were measured as diffusivities, which we multiplied by our own heat capacities. For 19 oxide and nitride films the median was 0.8 too, but that range was 0.5 to 1.6, and it predicted the changes between one laboratory's films no better than assuming none. In–Zn and In–Ga–Zn oxides read 0.45 to 0.75, and no oxide of Hf or Zr could be checked. Other temperatures are nearly unchecked, and the cold values can be much lower still, as Si₃N₄'s was at 100 K.", "at_300_k_w_per_m_k": 0.789, "along_x_y_and_z_at_300_k_w_per_m_k": [0.808, 0.771, 0.787], "by_temperature_w_per_m_k": {"100 K": 0.46, "150 K": 0.605, "200 K": 0.695, "250 K": 0.752, "300 K": 0.789, "400 K": 0.831, "500 K": 0.852, "600 K": 0.865}}, "dielectric_response": {"method": "Perturbation theory in r²SCAN+rVV10 by our DFT code, on a shifted 2×2×2 mesh, with the ions' part from the harmonic modes at Γ. One soft mode can dominate that part in a cell.", "known_error": "These weren't themselves checked against measurements. In 356 oxide cells both constants were a median 2% above those of a method in VASP, whose static constant erred by about 25% against measured oxides. That one was 1.6 to 1.8 times too high for five of nine films with much La or Zr, and only 0.4 to 0.6 of the four highest measured constants, those of Nb₂O₅, SrTa₂O₆, LaLuO₃ and a bismuth borate.", "electronic_dielectric_constant": 4.27, "static_dielectric_constant": 29.5, "mean_born_charges_e": {"La": 4.05, "O": -2.61, "Y": 3.7}}, "notes_on_the_results": {"remarks": ["2 of the 6 melts showed Bragg peaks at first, and ended amorphous only when cooled again, faster."]}, "run_times": ["r²SCAN+rVV10 relaxation, perturbation theory with a field and Allen–Feldman sums in our DFT code (100 atoms): 688 s on 16 vCPUs (AMD EPYC)."]}